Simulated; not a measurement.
{"material": "amorphous Ti₀.₈Pr₀.₂O₁.₉ on GaN", "family": "amorphous insulators on GaN and silicon carbide", "design": {"channel": "GaN", "host": "Ti", "guest": "Pr", "share": 0.2, "nitrogen": 0}, "what": "one cell of amorphous Ti₀.₈Pr₀.₂O₁.₉", "formula": "Pr8Ti32O76", "method": "Quenched from the melt with the learned potential PET-MAD, which also gave the vibrations, and relaxed with its cell in r²SCAN (our DFT code). The gap with vibrations is from one snapshot, so its difference from the gap at rest is noisy. A gap is at Γ. It passes over one filled level for every 20 anions, and up to as many empty ones that are spread over fewer than ten atoms. Our DFT code is version 0.2.0, and VASP is version 6.6.1, in our patched build r10. PET-MAD gives forces in two ways, as the gradient of its energy and by a quicker direct prediction, which needn't agree with it. This cell was quenched with the gradient, and the glasses in the method's own check against measurements with the direct forces. The optical permittivity is from r²SCAN in VASP.", "check_against_measurements": {"summary": "Barriers for holes were compared with 18 photoemission values from three groups, mostly of simple oxides on GaN. A change of insulator within one group's values was 0.63 eV off, against 1.03 eV for predicting no change, but among the metal oxides alone it was hardly better than predicting no change. Barriers for electrons failed the same check (1.6 eV off, no better than no change), and oxynitrides, the interface's own dipole and the other properties are unchecked.", "properties": {"barrier for holes": {"bar": "missed, with an error in a change of 0.63 eV, where 0.5 was allowed and predicting no change gives 1.03", "least_change_taken_as_resolved": "0.65 eV"}}, "failed": {"barrier for electrons": "an error in a change of 1.63 eV, against a bar of 0.50 and 1.60 for predicting no change"}}, "known_limit": "Against 12 measured cases on GaN and SiC, ten of this method's conduction edges were within about 0.8 eV, as often high as low. MgO's was about 3 eV too low, and that of an oxide of Al and Ti 1.5 eV too high. So a change in the barrier for electrons between insulators was no better than predicting none. Where our DFT code holds a lanthanide's 4f shell in the core, it uses pslibrary's PAW files with an added f projector. That projector was set by agreement with VASP, so a repeat in VASP isn't wholly independent.", "caveats": ["The learned potential treated Pr as La. DFT has Pr with its 4f shell in the core, so the edges leave out any 4f levels.", "By our own rule, a cell is partly crystallised if its cations' strongest Bragg peak is over half a perfect crystal's. Glassy ones have 0.15 to 0.4 of it, and some lie between.", "The hybrid's gaps of these glasses can miss those of real films by about 2 eV either way. Silica's is 9.9 eV against a measured 8.9 (Afanas'ev and Stesmans, 2000), and MgO's barriers on GaN are 2.3 eV for holes and 0.1 for electrons, against a measured 1.2 and 2.8 (Supardan and colleagues, 2019)."], "quench_ps": 15.0, "partly_crystallised": false, "density_g_cm3": 3.88, "optical_permittivity_zz": 4.296, "gap_ev": {"r2scan": 3.455, "hse06": 4.653, "dielectric_dependent_pbe0": 5.253, "dielectric_dependent_pbe0_with_vibrations": 5.128}, "cations": {"Pr": {"anions_around": 7.75, "median_bond_angstrom": 2.506}, "Ti": {"anions_around": 5.031, "median_bond_angstrom": 1.888}}, "largest_force_left_ev_angstrom": 0.058, "structure_from_learned_potential": {"lattice_angstrom": [[11.893, 0.0, 0.0], [0.0, 11.893, 0.0], [0.0, 0.0, 11.893]], "sites_fractional": [["O", 0.5712, 0.2329, 0.7381], ["Ti", 0.089, 0.5604, 0.1809], ["O", 0.3799, 0.108, 0.7669], ["Ti", 0.0116, 0.5268, 0.5111], ["Ti", 0.9823, 0.7473, 0.9584], ["O", 0.5548, 0.4737, 0.3744], ["O", 0.5429, 0.5995, 0.5668], ["Ti", 0.2114, 0.6486, 0.3738], ["Pr", 0.7042, 0.3772, 0.7984], ["O", 0.5536, 0.2294, 0.1546], ["O", 0.2413, 0.5366, 0.2234], ["O", 0.5077, 0.909, 0.3448], ["O", 0.3305, 0.8313, 0.008], ["O", 0.1062, 0.3515, 0.6007], ["Ti", 0.5286, 0.1498, 0.8515], ["O", 0.6532, 0.4046, 0.1969], ["O", 0.8219, 0.7395, 0.618], ["Ti", 0.5609, 0.3287, 0.3043], ["O", 0.7124, 0.6142, 0.2308], ["O", 0.4991, 0.2864, 0.4614], ["O", 0.378, 0.0881, 0.4054], ["Ti", 0.3097, 0.9682, 0.0789], ["O", 0.3049, 0.5907, 0.9928], ["Ti", 0.0778, 0.034, 0.9511], ["O", 0.0518, 0.423, 0.0931], ["O", 0.6456, 0.3968, 0.5972], ["Ti", 0.5686, 0.9601, 0.2146], ["Pr", 0.0317, 0.8799, 0.1978], ["O", 0.1219, 0.7098, 0.2666], ["Ti", 0.2638, 0.1812, 0.8747], ["O", 0.3596, 0.7248, 0.7921], ["Pr", 0.6846, 0.2031, 0.5595], ["Ti", 0.7973, 0.146, 0.2827], ["O", 0.3005, 0.2374, 0.5686], ["O", 0.3596, 0.6509, 0.3863], ["Ti", 0.6729, 0.2865, 0.074], ["O", 0.191, 0.7542, 0.5015], ["O", 0.1672, 0.1222, 0.7398], ["O", 0.8734, 0.3536, 0.9085], ["O", 0.9267, 0.5993, 0.8808], ["Ti", 0.251, 0.3807, 0.6529], ["O", 0.3353, 0.3704, 0.0774], ["Ti", 0.7585, 0.7427, 0.1463], ["O", 0.8306, 0.4915, 0.0875], ["Ti", 0.4453, 0.9527, 0.4824], ["O", 0.214, 0.531, 0.7055], ["Ti", 0.8383, 0.7623, 0.4319], ["Ti", 0.0915, 0.5595, 0.7914], ["O", 0.4586, 0.006, 0.1233], ["O", 0.9375, 0.401, 0.4765], ["O", 0.379, 0.4493, 0.587], ["O", 0.9206, 0.0398, 0.2803], ["Ti", 0.2815, 0.7229, 0.9153], ["Ti", 0.3944, 0.235, 0.116], ["O", 0.0311, 0.6494, 0.0675], ["O", 0.0699, 0.4339, 0.8616], ["O", 0.8122, 0.1142, 0.4419], ["O", 0.1866, 0.2615, 0.3702], ["O", 0.5585, 0.0143, 0.5757], ["Ti", 0.3518, 0.5177, 0.114], ["O", 0.2373, 0.0285, 0.9454], ["O", 0.268, 0.3137, 0.7869], ["O", 0.9669, 0.0405, 0.8311], ["O", 0.8191, 0.2604, 0.695], ["O", 0.0666, 0.876, 0.9784], ["O", 0.1293, 0.694, 0.8638], ["O", 0.0232, 0.1449, 0.5166], ["O", 0.0077, 0.5152, 0.2923], ["O", 0.6457, 0.2045, 0.9451], ["Ti", 0.5235, 0.4376, 0.5249], ["Ti", 0.92, 0.9328, 0.7335], ["Ti", 0.6307, 0.9459, 0.6981], ["O", 0.6933, 0.6645, 0.0246], ["O", 0.8742, 0.8031, 0.057], ["O", 0.6859, 0.0542, 0.2407], ["O", 0.6315, 0.8253, 0.1771], ["O", 0.5794, 0.005, 0.8248], ["O", 0.219, 0.9293, 0.1836], ["Pr", 0.3512, 0.659, 0.6134], ["Ti", 0.0511, 0.2764, 0.448], ["Ti", 0.2842, 0.1065, 0.6514], ["Ti", 0.6649, 0.6835, 0.6135], ["O", 0.6879, 0.7274, 0.4578], ["O", 0.4068, 0.1969, 0.9554], ["O", 0.8523, 0.7827, 0.28], ["O", 0.0873, 0.9464, 0.4021], ["O", 0.1205, 0.2031, 0.9374], ["O", 0.6965, 0.2659, 0.3559], ["O", 0.7306, 0.5852, 0.7284], ["O", 0.04, 0.9146, 0.6384], ["O", 0.8022, 0.2432, 0.1541], ["O", 0.4025, 0.2962, 0.276], ["O", 0.2767, 0.1484, 0.1395], ["Ti", 0.8653, 0.6567, 0.738], ["Pr", 0.5405, 0.6815, 0.3319], ["Pr", 0.8363, 0.427, 0.2844], ["Ti", 0.9396, 0.4655, 0.9855], ["O", 0.9294, 0.6396, 0.455], ["O", 0.7795, 0.9827, 0.6873], ["O", 0.6364, 0.4207, 0.9874], ["O", 0.8782, 0.9006, 0.4776], ["O", 0.0303, 0.0661, 0.0866], ["O", 0.6075, 0.7949, 0.6955], ["O", 0.9838, 0.5735, 0.6682], ["Ti", 0.9434, 0.0305, 0.4327], ["Pr", 0.9978, 0.2576, 0.7657], ["O", 0.1587, 0.5363, 0.4666], ["O", 0.9048, 0.8002, 0.8138], ["Pr", 0.0987, 0.2384, 0.1605], ["Ti", 0.6499, 0.5379, 0.0931], ["Ti", 0.1479, 0.8961, 0.5282], ["Ti", 0.3446, 0.2292, 0.4102], ["O", 0.9655, 0.2609, 0.3156], ["O", 0.4956, 0.5672, 0.1458], ["O", 0.2829, 0.9725, 0.567], ["O", 0.4391, 0.8161, 0.528]]}, "structure_after_r2scan": {"lattice_angstrom": [[11.779, -0.134, -0.119], [-0.134, 12.076, -0.062], [-0.119, -0.062, 11.662]], "sites_fractional": [["O", 0.5644, 0.2321, 0.7322], ["Ti", 0.0905, 0.5581, 0.1827], ["O", 0.3715, 0.1066, 0.7633], ["Ti", 0.0149, 0.5472, 0.4839], ["Ti", 0.9901, 0.7385, 0.9572], ["O", 0.5574, 0.4758, 0.3704], ["O", 0.5435, 0.6037, 0.5587], ["Ti", 0.2207, 0.6544, 0.3644], ["Pr", 0.7046, 0.3719, 0.7922], ["O", 0.5524, 0.2365, 0.1499], ["O", 0.2443, 0.5356, 0.2199], ["O", 0.5007, 0.899, 0.3497], ["O", 0.3252, 0.8351, 0.0155], ["O", 0.1096, 0.3436, 0.6074], ["Ti", 0.5235, 0.1489, 0.8482], ["O", 0.6589, 0.4091, 0.1939], ["O", 0.8247, 0.7548, 0.6327], ["Ti", 0.5638, 0.3333, 0.3005], ["O", 0.7287, 0.618, 0.2343], ["O", 0.4999, 0.2909, 0.4581], ["O", 0.3802, 0.0943, 0.4037], ["Ti", 0.3049, 0.972, 0.0804], ["O", 0.316, 0.597, 0.987], ["Ti", 0.0667, 0.0209, 0.939], ["O", 0.033, 0.4071, 0.1167], ["O", 0.6473, 0.3985, 0.5962], ["Ti", 0.5641, 0.9521, 0.2198], ["Pr", 0.0277, 0.8872, 0.2033], ["O", 0.13, 0.7111, 0.2501], ["Ti", 0.2566, 0.1729, 0.8747], ["O", 0.357, 0.7358, 0.7878], ["Pr", 0.6725, 0.2014, 0.5555], ["Ti", 0.7948, 0.1456, 0.2829], ["O", 0.3034, 0.2407, 0.5682], ["O", 0.3685, 0.6594, 0.3829], ["Ti", 0.6737, 0.2905, 0.0684], ["O", 0.2043, 0.7542, 0.4952], ["O", 0.1584, 0.1231, 0.7331], ["O", 0.8737, 0.3481, 0.9079], ["O", 0.9255, 0.5888, 0.8746], ["Ti", 0.2556, 0.3783, 0.6602], ["O", 0.3463, 0.3796, 0.0635], ["Ti", 0.7611, 0.7433, 0.1546], ["O", 0.8266, 0.4926, 0.079], ["Ti", 0.4401, 0.9531, 0.4863], ["O", 0.2237, 0.5271, 0.7118], ["Ti", 0.8424, 0.7878, 0.4503], ["Ti", 0.0957, 0.5535, 0.7886], ["O", 0.4556, 0.0056, 0.1288], ["O", 0.9458, 0.4139, 0.4729], ["O", 0.3836, 0.4488, 0.5911], ["O", 0.9255, 0.052, 0.2808], ["Ti", 0.2834, 0.7277, 0.9135], ["Ti", 0.3901, 0.2453, 0.1124], ["O", 0.0393, 0.6144, 0.0507], ["O", 0.0707, 0.4304, 0.8641], ["O", 0.805, 0.1109, 0.4415], ["O", 0.183, 0.2644, 0.3685], ["O", 0.5567, 0.022, 0.5742], ["Ti", 0.3592, 0.5226, 0.1092], ["O", 0.2297, 0.0245, 0.9399], ["O", 0.2691, 0.3094, 0.7941], ["O", 0.9631, 0.0165, 0.8122], ["O", 0.8153, 0.254, 0.6875], ["O", 0.0735, 0.8646, 0.9818], ["O", 0.1303, 0.6886, 0.8625], ["O", 0.0253, 0.1489, 0.5194], ["O", 0.003, 0.5385, 0.3054], ["O", 0.6465, 0.2078, 0.9391], ["Ti", 0.5256, 0.4425, 0.5238], ["Ti", 0.9086, 0.9063, 0.7109], ["Ti", 0.6125, 0.9381, 0.7014], ["O", 0.6954, 0.6705, 0.0265], ["O", 0.8954, 0.7794, 0.0768], ["O", 0.6807, 0.052, 0.2409], ["O", 0.6274, 0.8193, 0.1827], ["O", 0.5638, 0.0046, 0.828], ["O", 0.2169, 0.9443, 0.192], ["Pr", 0.3529, 0.6547, 0.6092], ["Ti", 0.0541, 0.2844, 0.4518], ["Ti", 0.276, 0.1093, 0.644], ["Ti", 0.6664, 0.6872, 0.6191], ["O", 0.6922, 0.7396, 0.4657], ["O", 0.4043, 0.1916, 0.9541], ["O", 0.8455, 0.8164, 0.2984], ["O", 0.0687, 0.9354, 0.4093], ["O", 0.1064, 0.1897, 0.9339], ["O", 0.6991, 0.269, 0.354], ["O", 0.7374, 0.5788, 0.7166], ["O", 0.0552, 0.8789, 0.6524], ["O", 0.8034, 0.2428, 0.1501], ["O", 0.401, 0.3027, 0.272], ["O", 0.2675, 0.1601, 0.1307], ["Ti", 0.8749, 0.6485, 0.7357], ["Pr", 0.5532, 0.6782, 0.3307], ["Pr", 0.8479, 0.4168, 0.2721], ["Ti", 0.945, 0.4599, 0.9862], ["O", 0.942, 0.6769, 0.4606], ["O", 0.7598, 0.968, 0.7036], ["O", 0.6344, 0.4233, 0.9799], ["O", 0.8804, 0.9243, 0.526], ["O", 0.0107, 0.0506, 0.0749], ["O", 0.6062, 0.7848, 0.711], ["O", 0.9937, 0.5771, 0.6586], ["Ti", 0.9426, 0.0401, 0.441], ["Pr", 0.9957, 0.2526, 0.7631], ["O", 0.1688, 0.5454, 0.4659], ["O", 0.9094, 0.7891, 0.8216], ["Pr", 0.0789, 0.2182, 0.1584], ["Ti", 0.6609, 0.5378, 0.0862], ["Ti", 0.1467, 0.8856, 0.5316], ["Ti", 0.3465, 0.2319, 0.4082], ["O", 0.9599, 0.2614, 0.3214], ["O", 0.5042, 0.5691, 0.1464], ["O", 0.2768, 0.9767, 0.5593], ["O", 0.439, 0.8292, 0.5557]]}, "run_times": ["r²SCAN and HSE06 on the channel's crystal in our DFT code (4 atoms): 11 s on 16 vCPUs (Intel Xeon).", "melt and quench of the insulator on the channel with PET-MAD, 10 runs (293 atoms): 763 to 1,952 s each on 16 vCPUs (AMD EPYC, Intel Xeon).", "r²SCAN relaxation of the stack in our DFT code, 10 runs (383 atoms): 670 to 1,276 s each on 16 vCPUs (Intel Xeon).", "melt, quench and vibrations of the glass with PET-MAD, on its energy's gradient, 6 runs (116 atoms): 2,062 to 2,230 s each on 4 vCPUs (Intel Xeon).", "r²SCAN relaxation of the glass in our DFT code, 6 runs (116 atoms): 202 to 1,025 s each on 16 vCPUs (AMD EPYC, Intel Xeon).", "levels of the glass in our DFT code, once with HSE06 and twice with dielectric-dependent PBE0, 6 runs (116 atoms): 675 to 998 s each on 16 vCPUs (Intel Xeon)."]}